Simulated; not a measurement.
{"pair": "Mn–Rh", "atomic_numbers": [25, 45], "series": ["Short-range repulsion between Mn and another atom", "Short-range repulsion between Rh and another atom"], "about": "The energy of two neutral atoms as they're pushed together, over that of the separate atoms in the same method. It sets how an ion scatters and slows in plasma etching, sputtering and implantation. Each value is that of the lowest electronic state found with the nuclei at rest. A real collision can be too fast to stay in that state, and can eject electrons, and in a solid the neighbours change the last few eV.", "method": "All-electron calculations in PySCF, spin-unrestricted, with scalar relativity (spin-free X2C), Gaussian nuclei, density fitting and no spin–orbit coupling. The basis is Dyall's uncontracted all-electron triple-zeta one, to which we added even-tempered diffuse functions, and d and f functions in its gaps. It has no counterpoise correction. Of the functionals, r²SCAN is the main one, and only ωB97M-V has a term for dispersion.", "search": "At each distance r²SCAN searched the spins and the numbers of filled σ, π, δ and φ orbitals, in the like double-zeta basis, with real orbitals and the symmetry C2v. It moved one electron at a time, tried the neighbouring distances' configurations and orbitals, and tried opposite spins on the two atoms. The other methods ranked up to twelve of its configurations within 2 eV of its lowest, in that basis. Its own lowest few and each of theirs were then run in the triple-zeta basis, where each method gives its lowest. They all start from r²SCAN's orbitals, so they can miss a state that it puts higher or lacks, as where Hartree–Fock would part the two spins further, or slide into another of the same symmetry. No solution's stability was tested, so one may be a saddle point, and too high. For each free atom, up to eight within 2 eV were run in every method. A d-block atom was also run from every high-spin filling of its s and d orbitals, and of their hybrids. Under about 100 eV, Hartree–Fock then made a like search of its own for the pair, and gives the lower of its two results. MP2 and CCSD(T) weren't run on that search's states.", "correlated_methods": "CCSD(T) is unrestricted MP2 in the triple-zeta basis, plus the difference between CCSD(T) and MP2 in the double-zeta one, without its highest empty orbitals. For the pair it's the lowest over the configurations that are lowest in r²SCAN, ωB97M-V or MP2. A run with an amplitude over 0.6 has broken down, and isn't counted, for the pair or for an atom. CCSD(T) also needs the same Hartree–Fock determinant in both bases. So under 100 eV it isn't given where a jump in the difference between their MP2 correlation energies suggests otherwise, as at about 0.2% of points. MP2 and CCSD(T) correlate the outer 32 of the 70 electrons, and are given only at distances where a gap still lies between those and the rest. In MP2 tests of four heavy pairs that freeze shallow shells, that raised the repulsion by up to 4% at 20 to 110 eV, and by up to 16% at a few eV.", "formulas": "ZBL, Kr–C and Molière aren't calculations of this pair. They're the general screened Coulomb formulas that simulators of sputtering and implantation use, with the last two on Firsov's screening length, as in SDTrimSP's manual (Mutzke et al., report IPP 2019-02).", "numerical_checks": "A sample of 89 pairs was searched again, about twice as widely. Atoms with open d shells are the hardest to search, and there is one such atom in 39 of those pairs, and two in 14. Of the sample's 1845 distances, the second search was over 0.05 eV lower at 5 (at worst by 0.08 eV, for Mg–La at 2.2 Å, or 4% of its energy of 2.11 eV), and the first at 4 (at worst by 0.12 eV, for Br–Zr at 2 Å, or 7.1% of its energy of -1.67 eV). At 24 test geometries of 12 pairs, a much finer grid, exact integrals on the same density, and dropping fewer nearly dependent functions each moved r²SCAN's repulsion by at most 0.004 eV, and at most 0.7%.", "lab_check": "This sort of pair hasn't been checked against measurements, which we have only for pairs of noble gases. Pairs of noble gases missed our check against 26 curves of 14 pairs, which were fitted to the scattering of fast beams between 1954 and 1974, and mostly come from one review (Leonas, Sov. Phys. Usp. 15, 266 (1973)). At the middles of those curves, from 0.4 to 78 eV, r²SCAN's closest approach is off by a mean 5.4% (the mark was 5%, the signed mean is +3.7% and the worst 13%), CCSD(T)'s by 5.4% and the ZBL formula's by 9.7%. In its changes between pairs, of a mean 0.61 Å, r²SCAN is off by 21% (the mark was a third), with the right sign in 219 of the 222 over 0.1 Å.", "doubts": ["Some of these results are doubtful; see the notes after them."], "free_atoms_in_r²SCAN": {"Mn": {"spin": 5, "highest_filled_level_eV": -4.55}, "Rh": {"spin": 3, "highest_filled_level_eV": -4.94, "spin_in_other_methods": {"LDA": 1, "MP2": 1}}}, "energies_eV": [{"distance_Å": 0.25, "r²SCAN": 11407.8, "LDA": 11380.9, "PBE0": 11401.4, "ωB97M-V": 11407.2, "Hartree–Fock": 11420.1, "ZBL": 11480.0, "Kr–C": 11193.6, "Molière": 11247.0}, {"distance_Å": 0.3, "r²SCAN": 7360.0, "LDA": 7339.6, "PBE0": 7355.7, "ωB97M-V": 7359.7, "Hartree–Fock": 7370.1, "MP2": 7364.9, "CCSD(T)": 7366.1, "ZBL": 7420.9, "Kr–C": 7275.4, "Molière": 7584.1}, {"distance_Å": 0.35, "r²SCAN": 4936.1, "LDA": 4919.7, "PBE0": 4933.5, "ωB97M-V": 4936.3, "Hartree–Fock": 4946.0, "MP2": 4939.1, "CCSD(T)": 4940.8, "ZBL": 5008.8, "Kr–C": 4925.5, "Molière": 5351.0}, {"distance_Å": 0.4, "r²SCAN": 3439.0, "LDA": 3425.1, "PBE0": 3436.9, "ωB97M-V": 3439.5, "Hartree–Fock": 3447.7, "MP2": 3441.6, "CCSD(T)": 3443.2, "ZBL": 3496.7, "Kr–C": 3440.3, "Molière": 3897.1}, {"distance_Å": 0.45, "r²SCAN": 2459.5, "LDA": 2447.3, "PBE0": 2457.6, "ωB97M-V": 2460.0, "Hartree–Fock": 2466.7, "MP2": 2461.9, "CCSD(T)": 2463.1, "ZBL": 2508.2, "Kr–C": 2464.0, "Molière": 2903.6}, {"distance_Å": 0.5, "r²SCAN": 1805.9, "LDA": 1795.5, "PBE0": 1804.5, "ωB97M-V": 1806.7, "Hartree–Fock": 1813.1, "MP2": 1808.2, "CCSD(T)": 1809.5, "ZBL": 1839.4, "Kr–C": 1801.8, "Molière": 2200.1}, {"distance_Å": 0.6, "r²SCAN": 996.9, "LDA": 988.9, "PBE0": 996.0, "ωB97M-V": 997.7, "Hartree–Fock": 1003.0, "MP2": 997.7, "CCSD(T)": 999.2, "ZBL": 1042.0, "Kr–C": 1013.2, "Molière": 1308.8}, {"distance_Å": 0.7, "r²SCAN": 539.6, "LDA": 533.9, "PBE0": 539.1, "ωB97M-V": 540.5, "Hartree–Fock": 544.8, "MP2": 539.5, "CCSD(T)": 541.0, "ZBL": 622.0, "Kr–C": 600.3, "Molière": 804.3}, {"distance_Å": 0.8, "r²SCAN": 304.1, "LDA": 299.6, "PBE0": 304.0, "ωB97M-V": 305.1, "Hartree–Fock": 309.7, "MP2": 303.5, "CCSD(T)": 305.3, "ZBL": 386.0, "Kr–C": 369.7, "Molière": 505.4}, {"distance_Å": 0.9, "r²SCAN": 178.0, "LDA": 174.1, "PBE0": 178.2, "ωB97M-V": 179.1, "Hartree–Fock": 184.3, "MP2": 177.0, "CCSD(T)": 179.2, "ZBL": 246.8, "Kr–C": 234.5, "Molière": 322.8}, {"distance_Å": 1.0, "r²SCAN": 106.4, "LDA": 102.7, "PBE0": 106.8, "ωB97M-V": 107.5, "Hartree–Fock": 113.7, "MP2": 105.1, "CCSD(T)": 107.6, "ZBL": 161.8, "Kr–C": 152.1, "Molière": 208.8}, {"distance_Å": 1.1, "r²SCAN": 63.4, "LDA": 59.78, "PBE0": 63.88, "ωB97M-V": 64.41, "Hartree–Fock": 71.52, "MP2": 61.34, "CCSD(T)": 64.41, "ZBL": 108.4, "Kr–C": 100.3, "Molière": 136.4}, {"distance_Å": 1.2, "r²SCAN": 37.16, "LDA": 33.57, "PBE0": 37.81, "ωB97M-V": 38.24, "Hartree–Fock": 46.1, "MP2": 34.62, "CCSD(T)": 38.12, "ZBL": 73.93, "Kr–C": 67.01, "Molière": 89.89}, {"distance_Å": 1.3, "r²SCAN": 21.43, "LDA": 17.8, "PBE0": 22.27, "ωB97M-V": 22.63, "Hartree–Fock": 31.05, "MP2": 18.39, "CCSD(T)": 22.34, "ZBL": 51.31, "Kr–C": 45.24, "Molière": 59.64}, {"distance_Å": 1.4, "r²SCAN": 12.19, "LDA": 8.606, "PBE0": 13.21, "ωB97M-V": 13.56, "Hartree–Fock": 21.38, "MP2": 8.649, "CCSD(T)": 13.03, "ZBL": 36.16, "Kr–C": 30.79, "Molière": 39.81}, {"distance_Å": 1.5, "r²SCAN": 6.295, "LDA": 3.387, "PBE0": 7.414, "ωB97M-V": 7.934, "Hartree–Fock": 14.73, "MP2": 3.259, "CCSD(T)": 7.547, "ZBL": 25.86, "Kr–C": 21.1, "Molière": 26.71}, {"distance_Å": 1.6, "r²SCAN": 2.534, "LDA": -0.224, "PBE0": 3.637, "ωB97M-V": 4.114, "Hartree–Fock": 10.24, "MP2": 3.733, "CCSD(T)": 3.699, "ZBL": 18.73, "Kr–C": 14.53, "Molière": 18.0}, {"distance_Å": 1.8, "r²SCAN": -0.91, "LDA": -3.364, "PBE0": 0.104, "ωB97M-V": 0.474, "Hartree–Fock": 5.119, "MP2": 0.549, "CCSD(T)": 0.099, "ZBL": 10.18, "Kr–C": 6.989, "Molière": 8.266}, {"distance_Å": 2.0, "r²SCAN": -1.88, "LDA": -3.982, "PBE0": -1.097, "ωB97M-V": -0.876, "Hartree–Fock": 2.438, "MP2": -1.107, "CCSD(T)": -0.993, "ZBL": 5.751, "Kr–C": 3.407, "Molière": 3.844}], "closest_approach": {"about": "The turning point of a head-on collision with that energy in the centre-of-mass frame, by interpolating each method's energies.", "values": [{"energy_eV": 1, "distance_Å": {"r²SCAN": 1.663, "LDA": 1.559, "PBE0": 1.725, "ωB97M-V": 1.755, "MP2": 1.766, "CCSD(T)": 1.723, "ZBL": 2.682, "Kr–C": 2.348, "Molière": 2.358}, "formulas'_errors_in_%_of_r²SCAN's_distance": {"ZBL": 61.3, "Kr–C": 41.2, "Molière": 41.8}, "of_the_methods_but_Hartree–Fock": {"spread_in_%_of_r²SCAN's_distance": 12.5, "against_ZBL": "all stop the atoms closer together"}}, {"energy_eV": 3, "distance_Å": {"r²SCAN": 1.584, "LDA": 1.509, "PBE0": 1.624, "ωB97M-V": 1.643, "Hartree–Fock": 1.945, "MP2": 1.663, "CCSD(T)": 1.625, "ZBL": 2.243, "Kr–C": 2.036, "Molière": 2.065}, "formulas'_errors_in_%_of_r²SCAN's_distance": {"ZBL": 41.6, "Kr–C": 28.5, "Molière": 30.4}, "of_the_methods_but_Hartree–Fock": {"spread_in_%_of_r²SCAN's_distance": 9.8, "against_ZBL": "all stop the atoms closer together"}}, {"energy_eV": 10, "distance_Å": {"r²SCAN": 1.432, "LDA": 1.381, "PBE0": 1.45, "ωB97M-V": 1.458, "Hartree–Fock": 1.607, "MP2": 1.382, "CCSD(T)": 1.45, "ZBL": 1.806, "Kr–C": 1.702, "Molière": 1.751}, "formulas'_errors_in_%_of_r²SCAN's_distance": {"ZBL": 26.1, "Kr–C": 18.8, "Molière": 22.2}, "of_the_methods_but_Hartree–Fock": {"spread_in_%_of_r²SCAN's_distance": 5.4, "against_ZBL": "all stop the atoms closer together"}}, {"energy_eV": 30, "distance_Å": {"r²SCAN": 1.239, "LDA": 1.219, "PBE0": 1.244, "ωB97M-V": 1.246, "Hartree–Fock": 1.309, "MP2": 1.224, "CCSD(T)": 1.245, "ZBL": 1.455, "Kr–C": 1.407, "Molière": 1.471}, "formulas'_errors_in_%_of_r²SCAN's_distance": {"ZBL": 17.4, "Kr–C": 13.5, "Molière": 18.7}, "of_the_methods_but_Hartree–Fock": {"spread_in_%_of_r²SCAN's_distance": 2.2, "against_ZBL": "all stop the atoms closer together"}}, {"energy_eV": 100, "distance_Å": {"r²SCAN": 1.012, "LDA": 1.005, "PBE0": 1.013, "ωB97M-V": 1.014, "Hartree–Fock": 1.027, "MP2": 1.009, "CCSD(T)": 1.014, "ZBL": 1.121, "Kr–C": 1.101, "Molière": 1.174}, "formulas'_errors_in_%_of_r²SCAN's_distance": {"ZBL": 10.7, "Kr–C": 8.8, "Molière": 16.0}, "of_the_methods_but_Hartree–Fock": {"spread_in_%_of_r²SCAN's_distance": 0.9, "against_ZBL": "all stop the atoms closer together"}}, {"energy_eV": 300, "distance_Å": {"r²SCAN": 0.802, "LDA": 0.8, "PBE0": 0.802, "ωB97M-V": 0.803, "Hartree–Fock": 0.806, "MP2": 0.802, "CCSD(T)": 0.803, "ZBL": 0.856, "Kr–C": 0.845, "Molière": 0.917}, "formulas'_errors_in_%_of_r²SCAN's_distance": {"ZBL": 6.6, "Kr–C": 5.3, "Molière": 14.2}, "of_the_methods_but_Hartree–Fock": {"spread_in_%_of_r²SCAN's_distance": 0.4, "against_ZBL": "all stop the atoms closer together"}}, {"energy_eV": 1000, "distance_Å": {"r²SCAN": 0.599, "LDA": 0.598, "PBE0": 0.599, "ωB97M-V": 0.6, "Hartree–Fock": 0.601, "MP2": 0.6, "CCSD(T)": 0.6, "ZBL": 0.608, "Kr–C": 0.602, "Molière": 0.655}, "formulas'_errors_in_%_of_r²SCAN's_distance": {"ZBL": 1.4, "Kr–C": 0.5, "Molière": 9.2}, "of_the_methods_but_Hartree–Fock": {"spread_in_%_of_r²SCAN's_distance": 0.3, "against_ZBL": "all stop the atoms closer together"}}, {"energy_eV": 3000, "distance_Å": {"r²SCAN": 0.4199, "LDA": 0.4193, "PBE0": 0.4198, "ωB97M-V": 0.4199, "Hartree–Fock": 0.4203, "MP2": 0.42, "CCSD(T)": 0.4201, "ZBL": 0.4226, "Kr–C": 0.4201, "Molière": 0.4443}, "formulas'_errors_in_%_of_r²SCAN's_distance": {"ZBL": 0.6, "Kr–C": 0.0, "Molière": 5.8}, "of_the_methods_but_Hartree–Fock": {"spread_in_%_of_r²SCAN's_distance": 0.2, "against_ZBL": "all stop the atoms closer together"}}]}, "momentum_transfer_cross_section": {"about": "The classical scattering integral of 1 − cos θ over the impact area, at that energy in the centre-of-mass frame, by our own quadrature. A calculated curve counts only where it's positive, so the pair's attraction is left out. The nuclear stopping is the energy that the moving atom loses to one at rest, integrated over the impact area, and so is that area times half its loss in a head-on collision. It's for the elements' mean masses, and leaves out electronic stopping.", "values": [{"energy_eV": 100, "area_Å²": {"r²SCAN": 3.68, "LDA": 3.62, "PBE0": 3.68, "ωB97M-V": 3.69, "MP2": 3.64, "CCSD(T)": 3.69, "ZBL": 4.62, "Kr–C": 4.43, "Molière": 4.97}, "formulas'_errors_in_%_of_r²SCAN's_area": {"ZBL": 25.6, "Kr–C": 20.5, "Molière": 35.2}, "nuclear_stopping": {"Mn on Rh": {"energy_in_the_laboratory_eV": 153, "eV_Å²": {"r²SCAN": 256.0, "ZBL": 322.0}}, "Rh on Mn": {"energy_in_the_laboratory_eV": 287, "eV_Å²": {"r²SCAN": 480.0, "ZBL": 603.0}}}}, {"energy_eV": 300, "area_Å²": {"r²SCAN": 2.38, "LDA": 2.37, "PBE0": 2.38, "ωB97M-V": 2.38, "MP2": 2.38, "CCSD(T)": 2.39, "ZBL": 2.77, "Kr–C": 2.7, "Molière": 3.14}, "formulas'_errors_in_%_of_r²SCAN's_area": {"ZBL": 16.2, "Kr–C": 13.3, "Molière": 31.7}, "nuclear_stopping": {"Mn on Rh": {"energy_in_the_laboratory_eV": 460, "eV_Å²": {"r²SCAN": 497.0, "ZBL": 578.0}}, "Rh on Mn": {"energy_in_the_laboratory_eV": 862, "eV_Å²": {"r²SCAN": 932.0, "ZBL": 1080.0}}}}, {"energy_eV": 1000, "area_Å²": {"r²SCAN": 1.36, "LDA": 1.36, "PBE0": 1.36, "ωB97M-V": 1.36, "MP2": 1.37, "CCSD(T)": 1.36, "ZBL": 1.45, "Kr–C": 1.43, "Molière": 1.69}, "formulas'_errors_in_%_of_r²SCAN's_area": {"ZBL": 6.6, "Kr–C": 4.6, "Molière": 24.1}, "nuclear_stopping": {"Mn on Rh": {"energy_in_the_laboratory_eV": 1534, "eV_Å²": {"r²SCAN": 949.0, "ZBL": 1010.0}}, "Rh on Mn": {"energy_in_the_laboratory_eV": 2873, "eV_Å²": {"r²SCAN": 1780.0, "ZBL": 1890.0}}}}, {"energy_eV": 3000, "area_Å²": {"r²SCAN": 0.727, "LDA": 0.725, "PBE0": 0.726, "ωB97M-V": 0.727, "MP2": 0.728, "CCSD(T)": 0.728, "ZBL": 0.735, "Kr–C": 0.725, "Molière": 0.839}, "formulas'_errors_in_%_of_r²SCAN's_area": {"ZBL": 1.1, "Kr–C": -0.2, "Molière": 15.4}, "nuclear_stopping": {"Mn on Rh": {"energy_in_the_laboratory_eV": 4602, "eV_Å²": {"r²SCAN": 1520.0, "ZBL": 1540.0}}, "Rh on Mn": {"energy_in_the_laboratory_eV": 8619, "eV_Å²": {"r²SCAN": 2840.0, "ZBL": 2880.0}}}}]}, "electronic_states": {"about": "In r²SCAN. The screening is the energy as a share of the bare nuclei's repulsion. The spin is the excess of electrons with one spin over those with the other, or 2S. Where S² is well over S(S + 1), the determinant mixes several spin states, and its spin needn't be the true ground state's. Other methods' spins are given where their lowest configuration's differs. A dipole is positive if the second atom's end is. The next configuration's energy is over the lowest's, and is given only where one that was run lies within 1 eV. It has to differ in its numbers of σ, π, δ or φ electrons, or of doubly filled orbitals.", "values": [{"distance_Å": 0.25, "screening": 0.176, "electrons": "28 σ, 28 π, 12 δ, 2 φ", "spin": 2, "S²": 2.0, "highest_filled_level_eV": -1.64, "dipole_D": -0.46, "next_configuration_eV": 0.47, "starts_tried": 18}, {"distance_Å": 0.3, "screening": 0.136, "electrons": "30 σ, 28 π, 12 δ", "spin": 0, "S²": 0.0, "highest_filled_level_eV": -4.28, "dipole_D": -0.04, "starts_tried": 10}, {"distance_Å": 0.35, "screening": 0.107, "electrons": "30 σ, 28 π, 12 δ", "spin": 0, "S²": 0.0, "highest_filled_level_eV": -3.88, "dipole_D": 0.17, "next_configuration_eV": 0.64, "starts_tried": 10}, {"distance_Å": 0.4, "screening": 0.0849, "electrons": "29 σ, 29 π, 12 δ", "spin": 2, "S²": 2.01, "highest_filled_level_eV": -3.8, "dipole_D": 0.95, "next_configuration_eV": 0.44, "starts_tried": 12}, {"distance_Å": 0.45, "screening": 0.0683, "electrons": "29 σ, 29 π, 12 δ", "spin": 2, "S²": 2.01, "highest_filled_level_eV": -4.2, "dipole_D": 1.02, "next_configuration_eV": 0.08, "starts_tried": 14}, {"distance_Å": 0.5, "screening": 0.0557, "electrons": "29 σ, 29 π, 12 δ", "spin": 2, "S²": 2.01, "highest_filled_level_eV": -4.04, "dipole_D": 1.69, "next_configuration_eV": 0.1, "starts_tried": 20}, {"distance_Å": 0.6, "screening": 0.0369, "electrons": "30 σ, 29 π, 11 δ", "spin": 2, "S²": 2.02, "highest_filled_level_eV": -3.65, "dipole_D": -1.35, "spin_in_other_methods": {"Hartree–Fock": 4}, "next_configuration_eV": 0.21, "starts_tried": 23}, {"distance_Å": 0.7, "screening": 0.0233, "electrons": "30 σ, 30 π, 10 δ", "spin": 4, "S²": 6.03, "highest_filled_level_eV": -4.19, "dipole_D": -1.03, "next_configuration_eV": 0.81, "starts_tried": 26}, {"distance_Å": 0.8, "screening": 0.015, "electrons": "30 σ, 30 π, 10 δ", "spin": 4, "S²": 6.06, "highest_filled_level_eV": -4.28, "dipole_D": -1.01, "next_configuration_eV": 0.83, "starts_tried": 26}, {"distance_Å": 0.9, "screening": 0.00989, "electrons": "30 σ, 30 π, 10 δ", "spin": 4, "S²": 6.09, "highest_filled_level_eV": -4.39, "dipole_D": -0.99, "next_configuration_eV": 0.51, "starts_tried": 24}, {"distance_Å": 1.0, "screening": 0.00657, "electrons": "30 σ, 29 π, 11 δ", "spin": 2, "S²": 2.19, "highest_filled_level_eV": -3.47, "dipole_D": -1.08, "spin_in_other_methods": {"Hartree–Fock": 4, "MP2": 4}, "next_configuration_eV": 0.11, "starts_tried": 23}, {"distance_Å": 1.1, "screening": 0.00431, "electrons": "31 σ, 28 π, 11 δ", "spin": 2, "S²": 2.01, "highest_filled_level_eV": -3.58, "dipole_D": -0.32, "next_configuration_eV": 0.01, "starts_tried": 21}, {"distance_Å": 1.2, "screening": 0.00275, "electrons": "31 σ, 28 π, 11 δ", "spin": 2, "S²": 2.01, "highest_filled_level_eV": -3.67, "dipole_D": -0.4, "spin_in_other_methods": {"LDA": 0}, "next_configuration_eV": 0.24, "starts_tried": 40}, {"distance_Å": 1.3, "screening": 0.00172, "electrons": "31 σ, 28 π, 11 δ", "spin": 2, "S²": 2.01, "highest_filled_level_eV": -3.73, "dipole_D": -0.39, "spin_in_other_methods": {"LDA": 0}, "next_configuration_eV": 0.36, "starts_tried": 42}, {"distance_Å": 1.4, "screening": 0.00105, "electrons": "31 σ, 28 π, 11 δ", "spin": 2, "S²": 2.02, "highest_filled_level_eV": -3.78, "dipole_D": -0.42, "spin_in_other_methods": {"LDA": 0, "Hartree–Fock": 4, "MP2": 0}, "next_configuration_eV": 0.17, "starts_tried": 41}, {"distance_Å": 1.5, "screening": 0.000583, "electrons": "30 σ, 30 π, 10 δ", "spin": 4, "S²": 6.18, "highest_filled_level_eV": -3.7, "dipole_D": 0.38, "spin_in_other_methods": {"MP2": 0}, "next_configuration_eV": 0.36, "starts_tried": 36}, {"distance_Å": 1.6, "screening": 0.00025, "electrons": "30 σ, 30 π, 10 δ", "spin": 4, "S²": 6.16, "highest_filled_level_eV": -3.97, "dipole_D": 0.2, "next_configuration_eV": 0.68, "starts_tried": 37}, {"distance_Å": 1.8, "screening": -0.000101, "electrons": "30 σ, 30 π, 10 δ", "spin": 4, "S²": 6.27, "highest_filled_level_eV": -4.52, "dipole_D": -0.11, "next_configuration_eV": 0.61, "starts_tried": 35}, {"distance_Å": 2.0, "screening": -0.000232, "electrons": "30 σ, 30 π, 10 δ", "spin": 4, "S²": 6.6, "highest_filled_level_eV": -4.26, "dipole_D": -0.55, "spin_in_other_methods": {"Hartree–Fock": 6, "MP2": 6}, "next_configuration_eV": 0.14, "starts_tried": 45}]}, "convergence_with_the_basis": [{"distance_Å": 0.4, "r²SCAN_eV": {"double_zeta": 3478.9, "triple_zeta": 3439.0, "quadruple_zeta": 3433.3}, "triple_over_quadruple_in_%": 0.2}, {"distance_Å": 0.8, "r²SCAN_eV": {"double_zeta": 310.2, "triple_zeta": 304.1, "quadruple_zeta": 302.9}, "triple_over_quadruple_in_%": 0.4}, {"distance_Å": 1.2, "r²SCAN_eV": {"double_zeta": 38.26, "triple_zeta": 37.16, "quadruple_zeta": 37.03}, "triple_over_quadruple_in_%": 0.4}, {"distance_Å": 1.6, "r²SCAN_eV": {"double_zeta": 2.669, "triple_zeta": 2.534, "quadruple_zeta": 2.524}, "triple_over_quadruple_in_%": 0.4}], "against_VASP": {"about": "How close VASP's PAW files can come. These are other runs than those above: r²SCAN without spin and with Fermi smearing of 0.3 eV, for the pair and its atoms, so that both codes treat spin and occupations alike. The values are free energies. VASP had its PBE-made files, a cubic box of 11 Å and the stated cutoff. Its error is against PySCF with all electrons, and includes those of its frozen cores, its overlapping spheres, its cutoff and its box, and that of PySCF's basis. The box's reached 3.5% in tests with Cs, at 3 eV. VASP's error is given as a percentage only where the all-electron repulsion is over 3 eV. A null is a run that didn't converge or finish, as VASP's may not where its spheres overlap far.", "values": [{"distance_Å": 0.9, "all_electrons_eV": 173.1, "VASP_eV": {"Mn and Rh at 400 eV": 38.77, "Mn_pv and Rh_pv at 400 eV": 181.6, "Mn_sv_GW and Rh_sv_GW at 900 eV": 243.2}, "error_in_%": {"Mn and Rh at 400 eV": -77.6, "Mn_pv and Rh_pv at 400 eV": 4.9, "Mn_sv_GW and Rh_sv_GW at 900 eV": 40.5}}, {"distance_Å": 1.0, "all_electrons_eV": 101.1, "VASP_eV": {"Mn and Rh at 400 eV": 14.79, "Mn_pv and Rh_pv at 400 eV": 100.4, "Mn_sv_GW and Rh_sv_GW at 900 eV": 131.5}, "error_in_%": {"Mn and Rh at 400 eV": -85.4, "Mn_pv and Rh_pv at 400 eV": -0.7, "Mn_sv_GW and Rh_sv_GW at 900 eV": 30.1}}, {"distance_Å": 1.1, "all_electrons_eV": 58.04, "VASP_eV": {"Mn and Rh at 400 eV": 3.315, "Mn_pv and Rh_pv at 400 eV": 55.21, "Mn_sv_GW and Rh_sv_GW at 900 eV": 69.97}, "error_in_%": {"Mn and Rh at 400 eV": -94.3, "Mn_pv and Rh_pv at 400 eV": -4.9, "Mn_sv_GW and Rh_sv_GW at 900 eV": 20.6}}, {"distance_Å": 1.2, "all_electrons_eV": 31.88, "VASP_eV": {"Mn and Rh at 400 eV": -0.825, "Mn_pv and Rh_pv at 400 eV": 30.53, "Mn_sv_GW and Rh_sv_GW at 900 eV": 36.74}, "error_in_%": {"Mn and Rh at 400 eV": -102.6, "Mn_pv and Rh_pv at 400 eV": -4.2, "Mn_sv_GW and Rh_sv_GW at 900 eV": 15.3}}, {"distance_Å": 1.3, "all_electrons_eV": 16.16, "VASP_eV": {"Mn and Rh at 400 eV": -1.665, "Mn_pv and Rh_pv at 400 eV": 16.76, "Mn_sv_GW and Rh_sv_GW at 900 eV": 18.17}, "error_in_%": {"Mn and Rh at 400 eV": -110.3, "Mn_pv and Rh_pv at 400 eV": 3.7, "Mn_sv_GW and Rh_sv_GW at 900 eV": 12.5}}, {"distance_Å": 1.4, "all_electrons_eV": 6.924, "VASP_eV": {"Mn and Rh at 400 eV": -1.807, "Mn_pv and Rh_pv at 400 eV": 8.551, "Mn_sv_GW and Rh_sv_GW at 900 eV": 7.708}, "error_in_%": {"Mn and Rh at 400 eV": -126.1, "Mn_pv and Rh_pv at 400 eV": 23.5, "Mn_sv_GW and Rh_sv_GW at 900 eV": 11.3}}, {"distance_Å": 1.5, "all_electrons_eV": 1.585, "VASP_eV": {"Mn and Rh at 400 eV": -2.385, "Mn_pv and Rh_pv at 400 eV": 3.32, "Mn_sv_GW and Rh_sv_GW at 900 eV": 1.885}}, {"distance_Å": 1.6, "all_electrons_eV": -1.481, "VASP_eV": {"Mn and Rh at 400 eV": -3.202, "Mn_pv and Rh_pv at 400 eV": -0.112, "Mn_sv_GW and Rh_sv_GW at 900 eV": -1.348}}, {"distance_Å": 1.8, "all_electrons_eV": -4.085, "VASP_eV": {"Mn and Rh at 400 eV": -4.409, "Mn_pv and Rh_pv at 400 eV": -3.61, "Mn_sv_GW and Rh_sv_GW at 900 eV": -4.037}}, {"distance_Å": 2.0, "all_electrons_eV": -4.478, "VASP_eV": {"Mn and Rh at 400 eV": -4.567, "Mn_pv and Rh_pv at 400 eV": -4.377, "Mn_sv_GW and Rh_sv_GW at 900 eV": -4.452}}, {"distance_Å": 2.2, "all_electrons_eV": -4.045, "VASP_eV": {"Mn and Rh at 400 eV": -4.079, "Mn_pv and Rh_pv at 400 eV": -4.019, "Mn_sv_GW and Rh_sv_GW at 900 eV": -4.028}}]}, "notes_on_the_results": {"doubts": ["At 1.5 Å a coupled-cluster amplitude is over 0.25, so one determinant describes the pair poorly, and MP2 and CCSD(T) are less sure there.", "At 1.3, 1.4, 1.5 Å MP2 is over 1.5 eV and over 10% from CCSD(T), so its second order isn't enough there."]}, "run_times": ["a free atom's levels in PySCF, in r²SCAN and then Hartree–Fock, to choose its frozen core, 2 runs (1 atoms): 7 to 23 s each on 16 vCPUs (AMD EPYC).", "all-electron runs of a free atom in PySCF: a search of its configurations in r²SCAN, and then LDA, PBE0, ωB97M-V, Hartree–Fock, MP2 and CCSD(T), 2 runs (1 atoms): 37 to 159 s each on 16 vCPUs (AMD EPYC, Intel Xeon).", "all-electron runs of the pair at each distance in PySCF: a search of its configurations in r²SCAN, and then LDA, PBE0, ωB97M-V, Hartree–Fock, MP2 and CCSD(T) (2 atoms): 11,923 s on 32 vCPUs (Intel Xeon).", "a search of the pair's configurations, in all-electron Hartree–Fock in PySCF (2 atoms): 2,152 s on 16 vCPUs (Intel Xeon).", "all-electron runs of a free atom in PySCF, from each high-spin filling of its s and d orbitals: r²SCAN, LDA, PBE0, ωB97M-V, Hartree–Fock, MP2 and CCSD(T), 2 runs (1 atoms): 79 to 159 s each on 16 vCPUs (AMD EPYC, Intel Xeon).", "all-electron r²SCAN single points without spin in PySCF, of the pair and its atoms (2 atoms): 258 s on 16 vCPUs (Intel Xeon)."]}